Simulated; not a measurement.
{"formula": "Au3SbS3", "space_group": "R3c", "property": "point defect", "of": {"defect": "Se on S's site"}, "method": {"name": "r²SCAN supercell at one k-point, searched from several starting structures in PBEsol, corrected for its size, and set against HSE06's band edges", "program": "VASP 6.6.1, with our DFT code for the band edges and the permittivity, and pydefect 0.10.1 for the correction"}, "notes": ["Charges from +2 to −2 were calculated, in a supercell of 56 atoms whose images lie 11.0 Å apart. There, at one mean-value k-point, away from Γ, VASP relaxed 16 defect structures with PBEsol, and then, with r²SCAN, the best at each charge that the defect held. A relaxation stops, often at its first step in the second functional, once it is predicted to gain under 4 meV more in the first or 8 meV in the second, and that gain is counted. One that runs out of steps may have up to 50 meV left. The size correction (after Kumagai and Oba) uses a static permittivity of 11.7 to 12.6 by axis.", "The remaining notes are on the crystal's structure and ground state.", "The gap in r²SCAN is typically 20 to 30% too narrow, by our tests."], "caution": "Some of these results are doubtful; see the notes after them.", "structure": {"cell": {"a": 10.952, "c": 9.267}, "sites": [["Au", "18b", 0.0628, 0.281, 0], ["Sb", "6a", 0, 0, 0.3147], ["S", "18b", 0.2102, 0.4445, 0.831]], "relaxed_in": "r²SCAN", "starting_structure": "a guess, made by putting other elements into another crystal's structure, and relaxing or resizing it with learned potentials"}, "values": {"host_band_gap_eV": 2.01, "stable_charges": [0], "transition_levels": [], "formation_energy_with_fermi_level_at_valence_band_top_eV": {"0": 0.06, "-2": 4.52}, "formation_energy_with_fermi_level_in_mid_gap_eV": 0.06, "growth_for_these_energies": {"favours_the_defect": "most", "chemical_potentials_from_elements_at_0_K_eV": {"Se": -0.22, "S": -0.25}, "in_equilibrium_with": ["solid Sb₂S₃ from the Materials Project", "solid Sb₂Se₃ from the Materials Project"]}}, "ground_state": {"method": "r²SCAN", "program": "our DFT code", "energy_above_hull_meV_per_atom": 3, "magnetic_order": "none"}, "notes_on_the_results": {"notes": ["Aligned by the mean electrostatic potential, HSE06's valence-band top lies 0.34 eV below r²SCAN's, and its conduction-band bottom 0.13 eV above r²SCAN's, whose gap is 1.54 eV with the supercell's settings. These values leave out spin–orbit coupling, which narrows the ground state's gap by 0.09 eV. Unless it is said below, a deep level stays put while those edges move, so its depth changes by that edge's shift.", "The defect is neutral at every Fermi level, with no level in the gap. No negative state was found to be stable in the gap (though the crossing (0/−2) lies only 0.23 eV inside the conduction band).", "At a charge of 0, it has 2 Au at 2.44 Å and 1 Sb at 2.68 Å, where S had 2 Au at 2.32 Å and 1 Sb at 2.53 Å.", "These energies put the crystal 3 meV per atom above its competing phases of other formulas, which is within the functional's error, so it is taken as level with them, which narrows the chemical potentials' range or fixes them.", "At a charge of −2, where it isn't stable, the last carriers may be the band's own, which only so small a cell holds near the defect. An electron that might trap itself beside it wasn't sought. Only the nearest neighbours are listed, so longer bonds may be left out.", "The remaining notes are on the crystal's structure and ground state.", "Learned potentials relaxed some other structures of this formula and put them higher, and DFT didn't calculate them, so one may still be lower."], "on_the_method": {"known_error": "This sort of defect wasn't checked systematically, but donors' levels deeper than 0.1 eV were 0.4 eV from measured ones on average, and anion vacancies' 0.6 eV; formation energies were 0.5 eV off for Schottky and Frenkel pairs, nearly all in halides, and a like calculation of neutral oxygen vacancies was 0.8 eV off."}}, "run_times": {"this_property": ["Our DFT code, r²SCAN single point (14 atoms, 54 k-points): 14 s on 4 vCPUs (Intel Xeon).", "Our DFT code, HSE06 single point with band energies (14 atoms, 54 k-points, bands at 4 k-points): 2.9 min on 16 vCPUs (Intel Xeon).", "Our DFT code, r²SCAN single point with band energies (14 atoms, 4×4×4 k-mesh, bands at 4 k-points): 12 s on 4 vCPUs (Intel Xeon).", "Our DFT code, r²SCAN DFPT Γ-point phonons, permittivity and Born charges with their ground state (14 atoms, 54 k-points, further k-points of its own for the field's response): 61 s on 16 vCPUs (AMD EPYC).", "pydefect, finite-size charge corrections, 14 runs: 2 to 3 s each on 4 vCPUs (AMD EPYC), summing to 38 s.", "Its runs, timed or not, include those on the perfect crystal, and any on an element, but not those behind its hull of competing phases."]}}